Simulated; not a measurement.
{"material": "amorphous Ti₅₁Al₂₅La₂₄ oxide", "family": "amorphous high-κ oxides", "design": {"base": "Ti", "second": "Al", "second_percent": 25, "third": "La", "third_percent": 24, "fourth": null, "fourth_percent": 0, "nitrogen": 0}, "nominal_atomic_percent": {"Al": 9.07, "La": 8.71, "O": 63.7, "Ti": 18.51}, "method": "One cell of this glass, which learned potentials quenched from the melt and DFT then relaxed. One cell's values scatter about the glass's. Springs kept the hot anions from pairing. So fast a quench leaves more disorder than a real glass has, and the composition may really crystallise or unmix. VASP then calculated the cells in r²SCAN+rVV10 at one k-point, without spin. A cell counts as relaxed if no force is over 0.15 eV/Å. A learned potential proposes how the ions follow a strain or a field, and directions in which it slides are pinned. That can leave one cell's modulus a fifth too high. The moduli are Voigt's averages, an upper bound. Neighbours are counted within 1.32 times the cation's usual distance to its three nearest anions, and their means are over the cations. The mean bond length averages each kind of bond's median. The formation energy is from the elements' crystals and molecules, whose runs had their own cutoff and k-meshes, with no correction. The electrons' responses are plain r²SCAN's. The spectrum is of independent electrons on a finer mesh, with the empty bands raised by HSE06's shift. Tauc's line is fitted where α is 30,000 to 200,000 per cm, and no gap is given where it ends well below the cells' lowest transitions. The index is at 633 nm, from ε∞ in a finite field, with that spectrum's dispersion.", "check_against_measurements": {"summary": "Against measurements on dense films and bulk glasses of oxides and oxynitrides, this method's mean error, and its root-mean-square error in a change, were: density 1% low and 5% (45 cases); Young's modulus 18% low and 21% (29 cases); index 1% high and 3% (34 cases); dielectric constant κ 3% low and 37% (76 cases); Tauc gap 13% low and 23% (31 cases, and 1 with no value). Over amorphous materials of all sorts, they were 1% high and 2% for 50 bond lengths, and 1% high and 13% for 53 coordination numbers. No formation energy or thermal conductivity was compared.", "properties": {"density": {"bar": "met", "least_change_taken_as_resolved": "12%"}, "Young's modulus": {"bar": "missed, with an error in a change of 21% (23% among films), against a bar of 11% and 64% for predicting no change", "least_change_taken_as_resolved": "26%"}, "refractive index": {"bar": "missed, with an error in a change of 4.1% among films, against a bar of 3.5% and 19% for predicting no change", "least_change_taken_as_resolved": "7%"}, "dielectric constant κ": {"bar": "missed, with an error in a change of 37% (45% among films), against a bar of 15% and 90% for predicting no change", "least_change_taken_as_resolved": "57%"}, "Tauc gap": {"bar": "missed, with an error in a change of 23%, against a bar of 9% and 39% for predicting no change", "least_change_taken_as_resolved": "26%"}, "mean bond length": {"bar": "missed, with an error in a change of 2.7% among films, against a bar of 2% and 22% for predicting no change", "least_change_taken_as_resolved": "4%"}, "mean coordination number": {"bar": "missed, with an error in a change of 13% (15% among films), against a bar of 10% and 69% for predicting no change", "least_change_taken_as_resolved": "17%"}}}, "atoms_in_the_cell": {"Al": 9, "La": 9, "O": 65, "Ti": 19}, "density_g_per_cm3": 4.603, "youngs_modulus_gpa": 117.094, "mean_coordination": 5.919, "mean_bond_length_angstrom": 2.1, "formation_energy_ev_per_atom": -3.447, "bulk_modulus_gpa": 100.041, "shear_modulus_gpa": 44.866, "failures": [], "structure_from_the_learned_potential": {"cubic_cell_side_angstrom": 10.788, "positions_angstrom": {"Al": [[2.287, 7.8, 7.915], [3.985, 10.649, 8.248], [2.939, 2.544, 10.165], [7.385, 6.085, 10.474], [7.729, 9.508, 4.736], [0.812, 0.466, 7.126], [4.178, 8.475, 5.631], [6.513, 0.129, 7.162], [8.361, 5.172, 7.755]], "La": [[10.519, 8.058, 0.035], [4.332, 8.12, 10.402], [6.647, 6.016, 5.193], [6.048, 1.14, 10.558], [8.829, 1.95, 5.636], [5.559, 1.374, 3.672], [0.343, 9.148, 4.477], [4.918, 3.222, 7.189], [9.282, 0.706, 1.874]], "O": [[0.019, 2.094, 7.14], [0.563, 7.768, 8.45], [8.399, 5.394, 3.014], [9.035, 10.646, 4.317], [6.626, 4.771, 0.535], [10.01, 4.681, 7.31], [1.63, 1.735, 0.537], [7.081, 4.35, 6.893], [4.391, 8.593, 2.045], [1.78, 6.741, 0.604], [6.95, 0.553, 1.901], [8.214, 0.716, 7.83], [2.582, 0.667, 7.419], [1.933, 8.101, 3.019], [5.423, 7.486, 6.819], [10.606, 10.338, 0.267], [4.433, 6.084, 0.817], [0.746, 5.272, 3.806], [7.356, 9.415, 6.459], [1.141, 10.764, 2.737], [8.834, 6.514, 0.564], [8.851, 3.452, 1.374], [4.516, 10.086, 6.496], [6.646, 1.31, 5.797], [6.282, 9.807, 3.788], [2.288, 9.453, 0.579], [10.538, 7.108, 5.9], [7.528, 2.83, 3.601], [5.858, 9.639, 8.571], [2.122, 3.432, 8.84], [4.71, 3.219, 9.854], [8.246, 7.855, 4.28], [0.129, 4.884, 1.444], [3.393, 9.783, 4.336], [4.887, 7.392, 4.361], [6.622, 7.393, 2.015], [3.391, 0.805, 9.856], [5.814, 5.176, 3.1], [8.993, 8.978, 8.982], [0.466, 0.222, 8.867], [10.436, 9.755, 6.765], [3.017, 9.186, 8.754], [3.517, 0.711, 2.261], [2.591, 7.972, 6.23], [3.95, 1.899, 5.405], [8.447, 9.089, 1.764], [10.77, 2.404, 2.937], [5.336, 1.167, 8.119], [10.174, 2.932, 9.754], [2.59, 3.009, 3.452], [1.692, 4.586, 6.071], [8.249, 6.914, 7.344], [2.852, 4.045, 0.456], [4.396, 4.586, 5.335], [10.423, 7.423, 2.478], [0.346, 5.249, 9.65], [5.481, 2.93, 1.723], [1.24, 0.389, 5.367], [3.099, 5.769, 3.094], [5.819, 9.736, 0.334], [8.356, 4.951, 9.469], [6.434, 7.12, 9.482], [8.354, 0.794, 10.456], [2.94, 6.415, 8.903], [9.657, 4.111, 4.846]], "Ti": [[10.085, 4.088, 2.938], [0.342, 3.463, 8.306], [4.816, 4.249, 0.631], [6.682, 8.15, 7.891], [8.548, 7.27, 2.519], [0.082, 5.287, 5.643], [1.408, 6.475, 2.433], [2.083, 5.39, 10.138], [2.952, 9.694, 2.475], [9.288, 0.064, 9.139], [9.912, 8.154, 7.423], [1.58, 0.031, 10.427], [1.832, 1.655, 2.434], [9.727, 4.42, 10.776], [4.836, 6.751, 2.644], [2.824, 4.495, 4.484], [3.097, 0.385, 5.64], [6.568, 9.407, 1.943], [7.151, 4.069, 2.349]]}}, "structure_relaxed_by_dft": {"cubic_cell_side_angstrom": 10.749, "positions_angstrom": {"Al": [[2.177, 7.837, 7.914], [4.056, 10.663, 8.153], [2.917, 2.53, 10.168], [7.325, 6.068, 10.523], [7.621, 9.657, 4.782], [0.906, 0.565, 7.061], [4.091, 8.4, 5.605], [6.679, 0.089, 7.184], [8.23, 5.086, 7.785]], "La": [[10.414, 8.006, 0.037], [4.302, 8.129, 10.351], [6.552, 5.908, 5.205], [6.146, 1.198, 10.428], [8.981, 1.837, 5.495], [5.619, 1.297, 3.591], [0.34, 9.097, 4.488], [4.531, 3.288, 7.269], [9.365, 0.646, 1.804]], "O": [[0.084, 2.165, 7.05], [0.459, 7.785, 8.411], [8.318, 5.373, 3.062], [9.104, 10.528, 4.188], [6.56, 4.728, 0.569], [9.905, 4.675, 7.338], [1.683, 1.64, 0.517], [6.877, 4.333, 6.953], [4.347, 8.513, 2.004], [1.738, 6.747, 0.637], [7.045, 0.548, 1.826], [8.28, 0.776, 7.775], [2.689, 0.837, 7.326], [1.908, 8.067, 3.017], [5.343, 7.468, 6.823], [10.658, 10.266, 0.124], [4.355, 6.056, 0.76], [0.738, 5.25, 3.879], [7.516, 9.221, 6.55], [1.097, 10.696, 2.694], [8.841, 6.38, 0.593], [8.818, 3.463, 1.406], [4.421, 9.994, 6.455], [6.94, 0.648, 5.497], [6.247, 9.697, 3.635], [2.339, 9.4, 0.587], [10.397, 7.118, 5.89], [7.489, 2.837, 3.667], [5.826, 9.671, 8.506], [2.184, 3.441, 8.801], [4.677, 3.223, 9.868], [8.104, 7.905, 4.239], [0.147, 4.871, 1.512], [3.373, 9.685, 4.319], [4.839, 7.342, 4.343], [6.598, 7.341, 1.879], [3.489, 0.833, 9.776], [5.739, 5.146, 3.056], [8.93, 9.008, 8.973], [0.561, 0.372, 8.785], [10.426, 9.809, 6.774], [2.868, 9.3, 8.737], [3.479, 0.705, 2.365], [2.496, 7.931, 6.224], [4.137, 1.872, 5.348], [8.477, 9.0, 1.617], [10.654, 2.374, 3.028], [5.447, 1.244, 7.916], [10.178, 2.967, 9.702], [2.5, 2.991, 3.522], [1.64, 4.581, 6.148], [8.151, 6.83, 7.382], [2.799, 4.0, 0.516], [4.283, 4.622, 5.359], [10.362, 7.382, 2.546], [0.376, 5.273, 9.657], [5.481, 2.864, 1.731], [1.286, 0.439, 5.313], [3.049, 5.74, 3.059], [5.725, 9.8, 0.324], [8.272, 4.893, 9.5], [6.405, 7.122, 9.508], [8.438, 0.862, 10.373], [2.891, 6.482, 8.89], [9.581, 4.115, 4.885]], "Ti": [[10.011, 4.07, 2.986], [0.371, 3.505, 8.27], [4.754, 4.221, 0.7], [6.642, 8.073, 7.875], [8.474, 7.246, 2.581], [0.03, 5.297, 5.7], [1.325, 6.424, 2.446], [2.109, 5.414, 10.163], [2.909, 9.593, 2.463], [9.384, 0.098, 9.089], [9.759, 8.208, 7.379], [1.719, 10.697, 10.247], [1.841, 1.609, 2.437], [9.699, 4.452, 0.017], [4.782, 6.723, 2.619], [2.716, 4.514, 4.477], [3.154, 0.409, 5.538], [6.616, 9.374, 1.842], [7.114, 4.024, 2.347]]}}, "run_times": ["melt and quench on the learned potential PET-MAD-S 1.6 (with VASP's single points, to correct its pressure), 6 runs (99 to 102 atoms): 5,971 to 8,299 s each on 4 vCPUs (AMD EPYC).", "r²SCAN+rVV10 relaxation in VASP, 6 runs (99 to 102 atoms): 316 to 7,504 s each on 16 vCPUs (AMD EPYC, Intel Xeon).", "r²SCAN response to a field in VASP, 4 runs (99 to 102 atoms): 1,108 to 1,602 s each on 16 vCPUs (AMD EPYC, Intel Xeon).", "r²SCAN+rVV10 force constants in VASP, 4 runs (99 to 102 atoms): 705 to 1,070 s each on 16 vCPUs (AMD EPYC, Intel Xeon).", "r²SCAN+rVV10 elastic constants in VASP, 6 runs (99 to 102 atoms): 972 to 2,674 s each on 16 vCPUs (AMD EPYC, Intel Xeon).", "HSE06 levels in VASP, 4 runs (99 to 102 atoms): 209 to 508 s each on 16 vCPUs (AMD EPYC, Intel Xeon).", "r²SCAN optical spectrum in VASP, 4 runs (99 to 102 atoms): 675 to 1,033 s each on 16 vCPUs (AMD EPYC, Intel Xeon)."]}